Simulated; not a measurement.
{"formula": "Zr6BAs2", "space_group": "P-62m", "property": "electric field gradients and quadrupole couplings", "method": {"name": "r²SCAN", "program": "dft", "known_error": "In our tests on 74 crystals, 83 quadrupole couplings of various elements lay typically 10% from the measured ones, and within 25% four times in five, though small ones can be far off."}, "notes": ["The gradients are for atoms at rest. Vzz is the tensor's principal value of largest size. A coupling is the size of eQVzz/h, for the isotope's tabulated quadrupole moment Q (Stone, IAEA, INDC(NDS)-0833, 2021). A site's number counts its element's sites in the structure's order."], "caution": "Some of these results are doubtful; see the notes after them.", "structure": {"cell": {"a": 7.291, "c": 3.671}, "sites": [["Zr", "3f", 0.4053, 0, 0], ["Zr", "3g", 0.7611, 0, 0.5], ["B", "1a", 0, 0, 0], ["As", "2d", "1/3", "2/3", 0.5]], "relaxed_in": "r²SCAN", "starting_structure": "a guess, made by putting other elements into a known structure and scaling its cell"}, "values": {"sites": {"Zr1": {"Vzz_1e21_V_per_m2": -5.03, "asymmetry": 0.66, "isotope": "91Zr", "quadrupole_coupling_size_MHz": 21.4, "highest_NQR_line_MHz": 6.0}, "Zr2": {"Vzz_1e21_V_per_m2": 4.32, "asymmetry": 0.46, "isotope": "91Zr", "quadrupole_coupling_size_MHz": 18.4, "highest_NQR_line_MHz": 5.3}, "B": {"Vzz_1e21_V_per_m2": -0.87, "asymmetry": 0.0, "isotope": "11B", "quadrupole_coupling_size_MHz": 0.853, "highest_NQR_line_MHz": 0.427}, "As": {"Vzz_1e21_V_per_m2": -0.59, "asymmetry": 0.0, "Vzz_axis": "along c", "isotope": "75As", "quadrupole_coupling_size_MHz": 4.4, "highest_NQR_line_MHz": 2.2}}}, "ground_state": {"method": "r²SCAN", "program": "dft", "energy_above_hull_meV_per_atom": 15, "magnetic_order": "none"}, "notes_on_the_results": {"notes": ["By Löwdin's projections, As's p orbital along the axis of Vzz holds 1.29 electrons, and the two across it 1.29 each on average. These counts move charge from anions to cations, so they compare only between sites with like neighbours, and to about 0.03 electron. In our tests an imbalance of under 0.2 electron followed the gradient poorly.", "At Zr1, Zr2 and B, a coarser mesh of k-points may change the gradient by up to a quarter, or by 0.04 × 10²¹ V/m² where it is small."]}, "run_times": {"this_property": ["r²SCAN single point with electric field gradients (9 atoms, 2,662 k-points): 22 s on 16 vCPUs (Intel Xeon).", "r²SCAN single point with electric field gradients (9 atoms, 1,377 k-points): 52 s on 4 vCPUs (Intel Xeon).", "r²SCAN single point (9 atoms, 686 k-points): 45 s on 4 vCPUs (Intel Xeon).", "Together these used 12 vCPU-minutes."]}}